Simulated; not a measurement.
{"formula": "RbSrMoF6", "space_group": "Imma", "property": "electric field gradients and quadrupole couplings", "method": {"name": "r²SCAN+U (U = 2.7 eV on Mo)", "program": "dft", "known_error": "In our tests on 74 crystals, none a known magnet or with a U, 83 quadrupole couplings lay typically 10% from the measured ones, but small ones can be far off, and in four salts with nearly degenerate d orbitals Fe's Mössbauer splittings were mostly 1.6 to 3 times too large."}, "notes": ["The gradients are for atoms at rest. Vzz is the tensor's principal value of largest size. A coupling is the size of eQVzz/h, for the isotope's tabulated quadrupole moment Q (Stone, IAEA, INDC(NDS)-0833, 2021). A site's number counts its element's sites in the structure's order.", "The gradients are those of the magnetic state, whose order, uneven filling of the orbitals or slight distortion can give a site a gradient or an asymmetry that the structure's symmetry forbids. Where it makes a site's atoms differ, the largest is given. An NQR line leaves out the hyperfine field of that order, which would split it.", "The remaining notes are on the crystal's structure and ground state.", "The gap in r²SCAN+U may be too narrow, but a U on Mo or W can also open a gap in a crystal that is really a metal.", "r²SCAN+U can choose the wrong magnetic order, or give one to a crystal that really has none."], "caution": "Some of these results are doubtful; see the notes after them.", "values": {"sites": {"Rb": {"Vzz_1e21_V_per_m2": -2.6, "asymmetry": 0.93, "Vzz_axis": "along b", "isotope": "87Rb", "quadrupole_coupling_size_MHz": 8.39, "highest_NQR_line_MHz": 4.76}, "Sr": {"Vzz_1e21_V_per_m2": 8.17, "asymmetry": 0.89, "isotope": "87Sr", "quadrupole_coupling_size_MHz": 60.3, "highest_NQR_line_MHz": 9.37}, "Mo": {"Vzz_1e21_V_per_m2": 12.2, "asymmetry": 0.04, "isotope": "95Mo", "quadrupole_coupling_size_MHz": 6.47, "highest_NQR_line_MHz": 1.94}, "F1": {"Vzz_1e21_V_per_m2": 6.71, "asymmetry": 0.73}, "F2": {"Vzz_1e21_V_per_m2": 0.39, "asymmetry": 0.52}, "F3": {"Vzz_1e21_V_per_m2": 6.72, "asymmetry": 0.24}}}, "structure": {"cell": {"a": 7.578, "b": 7.967, "c": 10.671}, "sites": [["Rb", "4e", 0, 0.25, 0.5982], ["Sr", "4a", 0, 0, 0], ["Mo", "4c", 0.25, 0.25, 0.25], ["F", "4e", 0, 0.25, 0.1675], ["F", "4e", 0, 0.25, 0.8803], ["F", "16j", 0.2159, 0.0692, 0.3833]], "relaxed_in": "r²SCAN+U (U = 2.7 eV on Mo)", "starting_structure": "a calculated one from the Alexandria database"}, "ground_state": {"method": "r²SCAN+U", "program": "dft", "energy_above_hull_meV_per_atom": 45, "magnetic_order": "ferromagnetic", "kind_of_order_is_decided_in_this_method": false}, "notes_on_the_results": {"notes": ["Where the asymmetry is near 1, Vzz's sign and axis say little.", "The remaining notes are on the crystal's structure and ground state.", "The magnetic order is undecided, since the lowest states are too close to rank with confidence.", "The gap depends on the order: in r²SCAN+U and on the same k-points, another state, with opposed spins and no net moment, has a gap that is 0.08 eV wider."]}, "run_times": {"this_property": ["r²SCAN+U single point with electric field gradients (18 atoms, 128 k-points, spin-polarised): 16 s on 16 vCPUs (AMD EPYC)."]}}